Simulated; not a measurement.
{"formula": "Y2Ag2USe6", "space_group": "P-1", "property": "refractive index and optical absorption", "method": {"name": "r²SCAN+rVV10 by independent particles, moved to HSE06's gap, without excitons, local fields, phonons or spin–orbit coupling", "program": "dft", "known_error": "We have no test on magnets, and in our tests on 54 other crystals with direct gaps over 1.2 eV, it missed the refractive index measured below the gap by 3% on average."}, "notes": ["Spin–orbit coupling, which is left out, splits a partly filled f shell, and may change the gap and this spectrum markedly.", "The onsets share the error of HSE06's gap. We have no test on such magnets, and in our tests on four magnetic dioxides of actinides HSE06 missed the measured gap by 0.3 eV on average.", "Coordinates of k are in the reciprocal axes of the conventional cell.", "The remaining notes are on the crystal's structure and ground state.", "A partly filled 5f shell has several states in r²SCAN, and a calculation can end in one that is up to 0.1 eV per atom above the lowest, with another gap and another ranking of the magnetic orders. An order of the 5f electrons can distort a crystal far more here than it really does: in our tests it strained a cubic one by 3.5%.", "The ground state's moments on uranium are the spins alone, without the orbital moments that spin–orbit coupling brings. The real moments on uranium, and their order, may be quite different, or they may vanish.", "r²SCAN puts the filled 5f levels of uranium too high and the empty ones too low, so the real gap may be much wider than r²SCAN's.", "r²SCAN+rVV10 can choose the wrong magnetic order, or give one to a crystal that really has none."], "caution": "Some of these results are doubtful; see the notes after them.", "structure": {"cell": {"a": 6.667, "b": 7.164, "c": 7.23, "alpha": 60.32, "beta": 83.2, "gamma": 77.97}, "sites": [["Ag", "2i", 0.4885, 0.8972, 0.2369], ["Y", "2i", 0.0003, 0.3325, 0.3353], ["U", "1a", 0, 0, 0], ["Se", "2i", 0.236, 0.2905, 0.995], ["Se", "2i", 0.2371, 0.6224, 0.3301], ["Se", "2i", 0.2368, 0.9567, 0.6591]], "relaxed_in": "r²SCAN+rVV10", "starting_structure": "a calculated one from the Alexandria database"}, "values": {"refractive_index_at_long_wavelengths": 2.51, "electronic_permittivity": 6.32, "refractive_index_at_589_nm": 2.7, "refractive_index_at_589_nm_by_polarisation": {"at 24° from a": 2.61, "nearly perpendicular to the ab plane": 2.7, "at 12° from b": 2.78}, "birefringence_at_long_wavelengths": 0.135, "birefringence_at_589_nm": 0.174, "abbe_number": null, "onset_of_direct_absorption_at_1_per_μm_eV": 2.37, "onset_above_band_gap_eV": 0.21, "onset_of_direct_absorption_at_10_per_μm_eV": 3.45, "direct_absorption_at_589_nm_per_μm": 0, "efficiency_of_an_ideal_solar_cell_0.5_μm_thick_by_direct_absorption_percent": 13.2}, "ground_state": {"method": "r²SCAN+rVV10", "program": "dft", "energy_above_hull_meV_per_atom": 36, "magnetic_order": "ferromagnetic", "kind_of_order_is_decided_in_this_method": false}, "notes_on_the_results": {"notes": ["Every transition is moved up by 1.43 eV, which makes the least direct gap 2.22 eV, as in HSE06. The band gap in HSE06 is 2.16 eV, and without phonons nothing is absorbed between the two.", "The transition across r²SCAN+rVV10's least direct gap, at the zone-boundary point k = (0.5, 0, 0.5), is forbidden or nearly so: its Kane energy 2|p|²/m is under 0.01 eV. The first transition at that point whose mean Kane energy is 1 eV or more lies 2.55 eV higher.", "Some polarisation reaches 1 per μm at 2.33 eV, and at 2.42 eV all of them do, a spread of 0.10 eV. The first polarisation lies at 37° from a and the last at 44° from a, 72° apart.", "Up to 9 eV, the mean ε₂, smoothed by 0.1 eV, has peaks of 0.53 at 2.6 eV, 8.9 at 5.1 eV and 8.4 at 7.0 eV.", "The mean index rises by 0.1418 from 656 to 486 nm, for an Abbe number of 12.0, which doesn't count, since the crystal absorbs at or near those wavelengths.", "Sunlight (AM1.5G) offers 11.4 mA/cm² above the band gap of 2.16 eV, of which a film 500 nm thick on a mirror, with no reflection at its front, absorbs 7.7 by direct transitions. With only the radiative loss of a perfect absorber with that gap, a film's efficiency would be 13.2%. That is as uncertain as the absorption near the edge.", "The shift exceeds the gap that it corrects, so the strength of the absorption near the edge is uncertain. Where that absorption is strong, the index is uncertain too, even at long wavelengths. In a magnet one shift for all transitions is crude, and those within an ion's own shell, which colour many such crystals, are missing. With uranium, spin–orbit coupling could lower the edge by anything from almost nothing to about 1.2 eV, and no value from this spectrum is corrected for that. If p, d or f levels of uranium form a band edge, spin–orbit coupling mixes them, which can brighten a weak or forbidden transition, though not one that parity forbids, and can shrink the spread between polarisations. r²SCAN+rVV10 misplaces the f levels of uranium, so the transitions from or to them are unreliable.", "The remaining notes are on the crystal's structure and ground state.", "The crystal's relaxation began in space group C2/m with 11 atoms in the primitive cell, and didn't keep that symmetry.", "The magnetic order is undecided, since the lowest states are too close to rank with confidence.", "The gap depends on the order: in r²SCAN+rVV10 and on the same k-points, another state, with opposed spins and no net moment, has a gap that is 0.10 eV wider."]}, "run_times": {"this_property": ["HSE06 single point with band energies, 2 runs (11 atoms, 3×3×3 k-mesh, bands at 9 k-points, spin-polarised): 13 to 16 min each on 16 vCPUs (Intel Xeon).", "PBEsol+U single point, 2 runs (11 atoms, 8 k-points, spin-polarised): 25 s to 3.0 min each on 4 vCPUs (Intel Xeon).", "PBEsol+U search for the lowest filling of the orbitals (11 atoms, 8 k-points, spin-polarised, light settings): 4.0 min on 4 vCPUs (Intel Xeon).", "r²SCAN+rVV10 single point with independent-particle optics, with its SCF unconverged (11 atoms, 140 k-points, 75 empty bands, spin-polarised): 2.3 min on 16 vCPUs (AMD EPYC).", "r²SCAN+rVV10 single point with independent-particle optics (11 atoms, 140 k-points, 75 empty bands, k·p interpolation between the k-points, spin-polarised): 18 min on 32 vCPUs (Intel Xeon).", "r²SCAN+rVV10 single point with independent-particle optics (11 atoms, 140 k-points, 1 k-point for the optics, 40 empty bands, spin-polarised): 11 min on 16 vCPUs (Intel Xeon).", "Together these used 21 vCPU-hours."]}}